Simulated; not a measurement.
{"formula": "CaSbO3", "space_group": "R3", "property": "surface energy and band edges", "of": {"face": "(1 0 -1 1)", "terminations": ["O, with Sb at 0.17 Å beneath it as cut", "Ca, with O at 0.70 Å beneath it as cut"]}, "method": {"name": "r²SCAN on a slab", "program": "dft"}, "notes": ["The cut breaks 13.5 Ca–O (2.22 to 2.43 Å) and 6.7 Sb–O (2.28 to 2.35 Å) bonds per nm², for the two new faces together.", "The slab's two sides differ, so its energy and stress are their means, and any pair of numbers is in the order of the terminations.", "The slab is bare and stoichiometric. A learned potential (PET-OMat) chose its cut.", "The values leave out spin–orbit coupling.", "The remaining notes are on the crystal's structure and ground state.", "The gap in r²SCAN is typically 20 to 30% too narrow, by our tests."], "caution": "Some of these results are doubtful; see the notes after them.", "values": {"mean_surface_energy_J_per_m2": null, "ionisation_energy_eV": null, "electron_affinity_eV": null}, "structure": {"cell": {"a": 5.702, "c": 14.846}, "sites": [["Ca", "3a", 0, 0, 0], ["Ca", "3a", 0, 0, 0.2727], ["Sb", "3a", 0, 0, 0.4851], ["Sb", "3a", 0, 0, 0.784], ["O", "9b", 0.0703, 0.7327, 0.5519], ["O", "9b", 0.0801, 0.3774, 0.069]], "relaxed_in": "r²SCAN", "starting_structure": "a calculated one from the Open Quantum Materials Database", "slab": {"atoms": 50, "thickness_A": 23.4, "surface_cell": {"a": 5.7, "b": 5.94, "gamma": 118.7}}}, "ground_state": {"method": "r²SCAN", "program": "dft", "energy_above_hull_meV_per_atom": 136, "magnetic_order": "none"}, "notes_on_the_results": {"notes": ["As cut, the slab has an electric field inside, from a polar cut or from charge that passes between its sides, and it wasn't relaxed. Another termination of this face needn't have one. Such a field tilts a slab's levels, and makes its energy depend on its thickness. So its figures are unreliable, and none is given as a value."], "on_the_method": {"known_error": "None applies, since it gives no value."}}, "run_times": {"this_property": ["The learned potential PET-OMat, first guess at the structure, which DFT may not use (10 atoms): 18 s on 4 vCPUs (Intel Xeon).", "The learned potential PET-OMat, screening and relaxations of candidate slabs, 5 runs (at most 128 atoms): from 68 s (1 face) to 8.5 min (13 faces) on 16 vCPUs, summing to 17 min.", "r²SCAN single point, 21 runs: from 14 s (20 atoms, 72 k-points) to 16 min (120 atoms, 40 k-points, cell with vacuum) on 16 vCPUs, summing to 49 min.", "r²SCAN single point, 6 runs: from 10 s (10 atoms, 80 k-points) to 26 s (30 atoms, 16 k-points, cell with vacuum) on 4 vCPUs (Intel Xeon), summing to 89 s.", "r²SCAN relaxation in a fixed cell, 3 runs (cell with vacuum): from 16 s (30 atoms, 9 k-points, 6 steps) to 43 s (50 atoms, 49 k-points, 10 steps) on 16 vCPUs, summing to 92 s.", "HSE06 single point with band energies (10 atoms, 4×4×4 k-mesh, bands at 1 k-point): 16 s on 16 vCPUs (AMD EPYC).", "r²SCAN single point with band energies (10 atoms, 4×4×4 k-mesh, bands at 1 k-point): 6 s on 4 vCPUs (Intel Xeon).", "HSE06 single point (30 atoms, 16 k-points, cell with vacuum): 80 s on 16 vCPUs (Intel Xeon).", "Together these used 19 vCPU-hours.", "These runs were for 6 cuts of its faces together."]}}